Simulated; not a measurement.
{"reaction": "MgCp2(OMe2) → MgCp2 + Me2O", "what": "Loss of OMe2 from bis(cyclopentadienyl)(dimethyl ether)magnesium as a neutral molecule, in the gas", "ligands": {"Cp": "cyclopentadienyl", "OMe2": "dimethyl ether"}, "about": "Each species is calculated as one uncharged molecule in vacuum, in its lowest form found, whatever its form in a real solid, liquid or vapour. Molecules are chosen to fill series, and some have never been made.", "series": ["Loss of L from MgCp2L as a neutral molecule, in the gas"], "method": {"program": "The DFT code, in Gaussian basis sets, with all electrons and scalar relativity (X2C).", "structures": "Shapes, conformers and spins were searched with the learned potential OrbMol-v2. The lowest few of each spin were then relaxed in PBE0-D3(BJ), which also gave the harmonic vibrations. That used x2c-TZVPPall on C and H, and the energies' basis on other atoms.", "energies": "Single points on those structures, each with a search for lower electronic states, in x2c-TZVPPall (quadruple zeta from K on) with added diffuse functions, and with no counterpoise correction. Open shells are unrestricted, and so is a singlet where that lowers it. Each species has the spin that is lowest in ωB97M-V, which is the main method. ωB97M(2) is a double hybrid.", "CCSD(T)": "On restricted Hartree–Fock orbitals, in x2c-TZVPPall, plus MP2's change on going to x2c-QZVPPall with added diffuse functions. Hf to Hg instead have cc-pwCVTZ-PP and cc-pwCVQZ-PP, with core potentials. The valence is correlated, with any shells just under it, and the rest is frozen. It isn't extrapolated to a complete basis.", "thermal_terms": "An ideal gas at 1 bar, of rigid rotors with PBE0-D3(BJ)'s unscaled harmonic vibrations. The entropy of modes under about 100 cm⁻¹ is damped by Grimme's formula. Only one conformer counts, so entropies and free energies of floppy molecules are rough. All the methods share these terms, and the spin–orbit shift.", "charges_and_bond_orders": "Intrinsic charges and spin populations come from the DFT code's own form of intrinsic atomic orbitals, and bond orders are Wiberg–Mayer indices in similar orbitals.", "spin_orbit_coupling": "Only degenerate radicals' first-order lowering is counted, from their PBE0 orbitals, or for a free atom from the DFT code's built-in PBE atom."}, "check_against_measurements": "This reaction counts as unchecked, as the check had too few cases like it. On 25 measured binding enthalpies of neutral ligands (mostly CO on transition metals, and amines and ethers on group 13), ωB97M-V is off by a mean of 13 kJ/mol (12%), and misses the marks that were set beforehand.", "check_of_the_search": "Of 139 random reactions that were searched again, with 2.5 times the effort and other random starts, 0 of 263 species and 2 of 32 saddles came out over 4 kJ/mol lower. The largest fall in a barrier was 41 kJ/mol (13%). The reaction enthalpies moved by a mean of 0.1 kJ/mol (0.04%). That leaves out 1 whose repeat hadn't ended.", "products_less_reactants": {"enthalpy_at_298_K_kJ_per_mol": {"ωB97M-V": 23.0, "PBE0-D3(BJ)": 16.5, "r²SCAN-D4": 18.7, "ωB97M(2)": 19.9, "CCSD(T)": 21.8}, "agreement": "The 5 values agree on its sign. They span 6 kJ/mol, or 28% of ωB97M-V's.", "its_parts_kJ_per_mol": {"ωB97M-V electronic energy": 28.5, "spin–orbit shift": 0.0, "PBE0-D3(BJ) zero-point energy": -3.4, "heating to 298 K": -2.1}, "PBE0-D3(BJ)_entropy_at_298_K_J_per_mol_K": 135, "ωB97M-V_Gibbs_energy_at_1_bar_kJ_per_mol": {"298 K": -17, "500 K": -46, "700 K": -75}, "D3(BJ)_dispersion's_part_of_PBE0's_value_kJ_per_mol": 21.9}, "the_broken_bond_in_PBE0-D3(BJ)": {"ligand": "OMe2", "distances_Å": {"Mg–O": 2.207}, "bond_order": 0.11, "relaxed_force_constant_N_per_m": 29, "ligand's_intrinsic_charge_e": 0.04, "ligand's_Bader_charge_e": -0.02, "electronic_energy_to_part_the_unrelaxed_fragments_kJ_per_mol": 60, "their_relaxation_afterwards_kJ_per_mol": {"the rest": -37, "the ligand": -1}}, "ceilings_on_the_rate": {"method": "A rough ceiling, as no path was searched: the equilibrium constant, times the rate at which the two products would rejoin if every collision of hard spheres 5 Å across did so, and at most kT/h. A barrier to rejoining, a change of spin or the need to line up makes the real rate lower, perhaps by powers of ten. It's the forward rate alone, in the high-pressure limit, so a small molecule at a reactor's pressure can be far slower, and a surface far faster. The rates aren't checked against measurements, and an error of 10 kJ/mol changes one 8-fold at 300 °C. The methods share their entropies, whose error can be tenfold too, and isn't in the spread.", "200 °C": "In every method it's at the cap that kT/h sets, 10^13.0 per s, so the energies don't limit it.", "300 °C": "In every method it's at the cap that kT/h sets, 10^13.1 per s, so the energies don't limit it.", "400 °C": "In every method it's at the cap that kT/h sets, 10^13.1 per s, so the energies don't limit it."}, "species": [{"species": "MgCp2(OMe2)", "name": "bis(cyclopentadienyl)(dimethyl ether)magnesium", "formula": "C12H16MgO", "spin": "singlet", "starts_relaxed": {"by the learned potential": 48, "by DFT, until clearly higher": 3}, "in_PBE0-D3(BJ)": {"bonds_to_the_centre": [{"ligand": "Cp", "count": 1, "binds": "by 5 of its 5 possible donor atoms", "distances_Å": {"Mg–C": [2.385, 2.386, 2.399, 2.4, 2.415]}, "sum_of_those_bonds'_orders": 0.27, "ligand's_intrinsic_charge_e": -0.9}, {"ligand": "Cp", "count": 1, "binds": "by 5 of its 5 possible donor atoms", "distances_Å": {"Mg–C": [2.369, 2.37, 2.417, 2.417, 2.463]}, "sum_of_those_bonds'_orders": 0.27, "ligand's_intrinsic_charge_e": -0.9}, {"ligand": "OMe2", "count": 1, "distances_Å": {"Mg–O": 2.207}, "bond_order": 0.11, "relaxed_force_constant_N_per_m": 29, "ligand's_intrinsic_charge_e": 0.04}], "angles_degrees": {"Cp–Mg–Cp": [146], "Cp–Mg–O": [107]}, "centre's_charge_e": {"intrinsic": 1.76, "Bader": 1.74}, "dipole_moment_D": 4.76, "highest_filled_level_eV": -5.64, "orbital_gap_eV": 5.18, "zero_point_energy_kJ_per_mol": 652.7, "entropy_at_298_K_J_per_mol_K": 519, "strongest_harmonic_infrared_bands_[cm⁻¹,km/mol]": [[409, 108], [784, 477], [1036, 79], [1202, 72], [3029, 72]], "atoms_Å": "Mg 0.000 0.000 0.000; C -1.118 -1.067 -1.817; C -0.397 0.023 -2.352; C -0.960 1.212 -1.836; C -2.029 0.856 -0.989; C -2.124 -0.551 -0.970; H -0.941 -2.111 -2.034; H 0.423 -0.041 -3.052; H -0.638 2.218 -2.062; H -2.649 1.540 -0.430; H -2.849 -1.131 -0.419; C -0.034 1.737 1.612; C -0.719 0.638 2.165; C 0.216 -0.403 2.373; C 1.481 0.068 1.966; C 1.328 1.380 1.475; H -0.474 2.682 1.330; H -1.776 0.594 2.383; H 0.005 -1.366 2.815; H 2.411 -0.479 2.029; H 2.117 2.020 1.106; C 1.667 -2.682 0.011; O 1.596 -1.406 -0.588; C 2.860 -0.910 -0.973; H 2.135 -3.393 -0.676; H 0.648 -3.002 0.221; H 2.235 -2.647 0.946; H 3.337 -1.604 -1.672; H 2.700 0.046 -1.469; H 3.507 -0.764 -0.103"}}, {"species": "MgCp2", "name": "bis(cyclopentadienyl)magnesium", "formula": "C10H10Mg", "spin": "singlet", "starts_relaxed": {"by the learned potential": 32, "by DFT, until clearly higher": 1}, "in_PBE0-D3(BJ)": {"bonds_to_the_centre": [{"ligand": "Cp", "count": 2, "binds": "by 5 of its 5 possible donor atoms", "distances_Å": {"Mg–C": [2.323, 2.323, 2.323, 2.324, 2.324]}, "sum_of_those_bonds'_orders": 0.31, "ligand's_intrinsic_charge_e": -0.9}], "angles_degrees": {"Cp–Mg–Cp": [180]}, "centre's_charge_e": {"intrinsic": 1.79, "Bader": 1.71}, "dipole_moment_D": 0.01, "highest_filled_level_eV": -6.36, "orbital_gap_eV": 6.09, "zero_point_energy_kJ_per_mol": 439.6, "entropy_at_298_K_J_per_mol_K": 390, "strongest_harmonic_infrared_bands_[cm⁻¹,km/mol]": [[502, 90], [797, 558], [1035, 85], [1154, 8], [3247, 12]], "atoms_Å": "Mg 0.000 0.000 0.000; C 0.705 0.125 -2.211; C 1.065 1.336 -1.575; C -0.123 1.995 -1.184; C -1.218 1.192 -1.578; C -0.707 0.036 -2.212; H 1.387 -0.598 -2.632; H 2.071 1.699 -1.426; H -0.184 2.951 -0.685; H -2.263 1.426 -1.433; H -1.291 -0.767 -2.636; C 0.603 0.013 2.243; C 1.249 -1.086 1.632; C 0.253 -1.985 1.184; C -1.008 -1.440 1.519; C -0.792 -0.205 2.173; H 1.090 0.864 2.696; H 2.316 -1.222 1.536; H 0.426 -2.927 0.686; H -1.968 -1.894 1.321; H -1.558 0.448 2.564"}}, {"species": "Me2O", "name": "dimethyl ether", "formula": "C2H6O", "smiles": "COC", "spin": "singlet"}], "run_times": ["search over shapes, conformers and spins, with the learned potential OrbMol-v2, 3 runs (9 to 30 atoms): 13 to 383 s each on 4 vCPUs (AMD EPYC).", "PBE0-D3(BJ) relaxations and vibrations, in the DFT code (30 atoms): 324 s on 16 vCPUs (AMD EPYC).", "single points in four functionals, with PBE0's charges and bond orders, in the DFT code (30 atoms): 159 s on 16 vCPUs (AMD EPYC).", "PBE0-D3(BJ) relaxations and vibrations, in the DFT code (21 atoms): 76 s on 8 vCPUs (AMD EPYC).", "single points in four functionals, with PBE0's charges and bond orders, in the DFT code (21 atoms): 90 s on 8 vCPUs (AMD EPYC).", "PBE0-D3(BJ) relaxations and vibrations, in the DFT code (9 atoms): 11 s on 4 vCPUs (AMD EPYC).", "single points in four functionals, with PBE0's charges and bond orders, in the DFT code (9 atoms): 22 s on 4 vCPUs (AMD EPYC).", "CCSD(T) in a triple-zeta basis, and MP2 in a quadruple-zeta one, in the DFT code (30 atoms): 72 s on one H200.", "CCSD(T) in a triple-zeta basis, and MP2 in a quadruple-zeta one, in the DFT code (21 atoms): 328 s on 32 vCPUs (AMD EPYC).", "CCSD(T) in a triple-zeta basis, and MP2 in a quadruple-zeta one, in the DFT code (9 atoms): 9 s on 8 vCPUs (AMD EPYC).", "PBE0-D3(BJ) single points of the two unrelaxed fragments, in the DFT code (21 atoms): 13 s on 8 vCPUs (AMD EPYC)."]}